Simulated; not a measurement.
{"formula": "Na2Se", "space_group": "Fm-3m", "property": "the gap in a hybrid made for molecules, with unscreened exchange at long range", "method": {"name": "a long-range corrected hybrid, starting from the crystal as relaxed in r²SCAN+rVV10", "program": "dft", "settings": {"hybrid": "CAM-B3LYP"}, "run_in": "CAM-B3LYP", "as_run": ["The DFT code calculated the crystal as relaxed in r²SCAN+rVV10, with no atom moved, in CAM-B3LYP, which has 19% exact exchange at short range and 65% at long range, with parameters fitted to molecules."], "in_general": "CAM-B3LYP (Yanai et al., 2004) and LC-ωPBE (Vydrov and Scuseria, 2006) lack a crystal's screening. Spin–orbit coupling and zero-point motion are left out. Allowing for those, in our tests CAM-B3LYP's gaps were 1 to 3 eV too wide in semiconductors and main-group oxides, and LC-ωPBE's 4 to 5, reaching 5 and 7 with partly filled d shells. CAM-B3LYP was within about 1 eV in alkali halides and alkaline-earth fluorides. The DFT code gives the levels and the moments. Our own scripts find the band edges, taking levels between the k-mesh's points from a like hybrid of shorter range."}, "notes": ["The DFT code calculated the crystal as relaxed in r²SCAN+rVV10, with no atom moved, in CAM-B3LYP, which has 19% exact exchange at short range and 65% at long range, with parameters fitted to molecules."], "values": {"band_gap_by_CAM-B3LYP_in_eV": 5.68}, "structure": {"cell": {"a": 6.751}, "sites": [["Na", "8c", 0.25, 0.25, 0.25], ["Se", "4a", 0, 0, 0]], "relaxed_in": "r²SCAN+rVV10", "starting_structure": "a measured one from the Crystallography Open Database"}, "notes_on_the_results": {"notes": ["Band gap (CAM-B3LYP): 5.68 eV, direct, at Γ. r²SCAN+rVV10's own gap is 2.63 eV, and direct."]}, "run_times": {"this_calculation": ["CAM-B3LYP single point (3 atoms, 5×5×5 k-mesh): 3 s on 16 vCPUs (AMD EPYC).", "The DFT code, double-range-separated hybrid single point with band energies (3 atoms, 5×5×5 k-mesh, bands at 2 k-points): 7 s on 16 vCPUs (AMD EPYC).", "Together these used 2.7 vCPU-minutes."]}}